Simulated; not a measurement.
{"formula": "Na2NiSeS", "space_group": "Cmc2_1", "property": "electric field gradients and quadrupole couplings", "method": {"name": "r²SCAN", "program": "our DFT code", "known_error": "In our tests on 74 crystals, 83 quadrupole couplings of various elements lay typically 10% from the measured ones, and within 25% four times in five, though small ones can be far off."}, "notes": ["The gradients are for atoms at rest. Vzz is the tensor's principal value of largest size. A coupling is the size of eQVzz/h, for the isotope's tabulated quadrupole moment Q (Stone, IAEA, INDC(NDS)-0833, 2021). A site's number counts its element's sites in the structure's order.", "The gradient at Ni is less sure than the known error says. In our repeats of gradients over 0.3 × 10²¹ V/m² that passed our other checks, our DFT code's and VASP's sizes differed by over a quarter at 17 of 48 sites of Ni and 12 of 44 of Ir, against 4% of all others."], "structure": {"cell": {"a": 3.436, "b": 10.611, "c": 10.883}, "sites": [["Na", "4a", 0, 0.0628, 0], ["Na", "4a", 0, 0.3292, 0.2148], ["Ni", "4a", 0, 0.3721, 0.8622], ["Se", "4a", 0, 0.2159, 0.4801], ["S", "4a", 0, 0.0475, 0.2571]], "relaxed_in": "r²SCAN", "starting_structure": "a calculated one, made by putting other elements into a structure from the Materials Project or the Crystallography Open Database and relaxing it with the learned potential PET-OMat"}, "values": {"sites": {"Na1": {"Vzz_1e21_V_per_m2": 0.99, "asymmetry": 0.53, "Vzz_axis": "along a", "isotope": "23Na", "quadrupole_coupling_size_MHz": 2.49, "highest_NQR_line_MHz": 1.3}, "Na2": {"Vzz_1e21_V_per_m2": -0.38, "asymmetry": 0.54, "Vzz_axis": "along b (towards a neighbouring S)", "isotope": "23Na", "quadrupole_coupling_size_MHz": 0.963, "highest_NQR_line_MHz": 0.504}, "Ni": {"Vzz_1e21_V_per_m2": -12.4, "asymmetry": 0.0, "isotope": "61Ni", "quadrupole_coupling_size_MHz": 48.6, "highest_NQR_line_MHz": 24.3}, "Se": {"Vzz_1e21_V_per_m2": -13.6, "asymmetry": 0.06}, "S": {"Vzz_1e21_V_per_m2": -6.2, "asymmetry": 0.34, "isotope": "33S", "quadrupole_coupling_size_MHz": 10.4, "highest_NQR_line_MHz": 5.3}}}, "ground_state": {"method": "r²SCAN", "program": "our DFT code", "energy_above_hull_meV_per_atom": 36, "magnetic_order": "none"}, "notes_on_the_results": {"notes": ["The remaining notes are on the crystal's structure and ground state.", "At its size, the gap in r²SCAN is typically 20 to 40% too narrow, by our tests, and can be under half the real one."]}, "run_times": {"this_property": ["Our DFT code, r²SCAN single point with electric field gradients (10 atoms, 192 k-points): 35 s on 4 vCPUs (Intel Xeon)."]}}